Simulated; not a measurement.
{"formula": "Cs2NaAl3F12", "space_group": "R-3m", "property": "effective masses", "method": {"name": "r²SCAN without spin–orbit coupling or phonons, as the bare bands' conductivity masses, averaged over each edge's carriers at 300 K", "program": "The DFT code and BoltzTraP2 26.3.1", "known_error": "We have no test on bands as narrow as its holes', whose masses depend strongly on the functional, and whose real carriers often hop as small polarons, while in our tests the electrons' masses of 12 semiconductors were 8% off HSE06's."}, "notes": ["A carrier's mass is the harmonic mean over directions.", "The distance to the next band is the least at one k-point, among the states within 0.1 eV of the edge.", "Coordinates of k are in the reciprocal axes of the conventional cell.", "The remaining notes are on the crystal's structure and ground state.", "The gap of a halide in r²SCAN is typically 25 to 35% too narrow, by our tests."], "structure": {"cell": {"a": 7.026, "c": 18.229}, "sites": [["Cs", "6c", 0, 0, 0.3785], ["Na", "3a", 0, 0, 0], ["Al", "9d", 0.5, 0, 0.5], ["F", "18h", 0.1251, 0.8749, 0.173], ["F", "18h", 0.1545, 0.8455, 0.9295]], "relaxed_in": "r²SCAN", "starting_structure": "a measured one from the Crystallography Open Database"}, "values": {"electron_mass_mₑ": 0.5, "electron_masses_by_direction_mₑ": {"in the ab plane": 0.5, "along c": 0.51}, "electron_density_of_states_mass_mₑ": 0.5, "effective_density_of_conduction_states_at_300_K_per_cm3": 8.8e+18, "conduction_bottom_at": "Γ", "distance_to_the_next_conduction_band_eV": 1.7, "hole_mass_mₑ": 16, "hole_masses_by_direction_mₑ": {"in the ab plane": 17, "along c": 14}, "hole_density_of_states_mass_mₑ": 25, "effective_density_of_valence_states_at_300_K_per_cm3": 3.2e+21, "valence_top_at": "near k = (0, 0.22, 0.94)", "distance_to_the_next_valence_band_eV": 0.0}, "ground_state": {"method": "r²SCAN", "program": "dft", "energy_above_hull_meV_per_atom": 0, "magnetic_order": "none"}, "run_times": {"this_property": ["r²SCAN single point with band energies, 2 runs (18 atoms, 50 k-points): 7 s (bands at 32 k-points) and 8 s (bands at 1 k-point) on 4 vCPUs (AMD EPYC).", "r²SCAN single point with band energies, 4 runs (18 atoms, 50 k-points): from 9 s (bands at 121 k-points) to 13 s (bands at 185 k-points) on 16 vCPUs (AMD EPYC), summing to 45 s.", "BoltzTraP2, band interpolation and Boltzmann transport (18 atoms, 10 bands, 298 irreducible k-points): 5 s on 4 vCPUs (Intel Xeon).", "Together these used 13 vCPU-minutes."]}}